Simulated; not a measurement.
{"formula": "Ag2CuAuF6", "space_group": "P-1", "property": "band gap", "method": {"name": "HSE06, without phonons or spin–orbit coupling, but for the values that name the coupling", "program": "dft", "known_error": "In our tests on 44 magnetic insulators of 3d metals, HSE06 missed the measured gap, mostly an edge of absorption, by 0.7 eV on average, and was usually too wide."}, "notes": ["Whether the gap is direct is judged in the zone of the magnetic cell, which is twice as large as the crystal's primitive cell and folds its bands.", "Excitations within a partly filled d shell can absorb light far below this gap.", "That is with the moments along c, and is only an estimate, since a magnet's band edges may be other states in the two methods.", "The remaining notes are on the crystal's structure and ground state.", "r²SCAN can choose the wrong magnetic order, or give one to a crystal that really has none."], "values": {"band_gap_eV": 2.56, "gap_type": "indirect", "least_direct_gap_eV": 2.62, "band_gap_with_spin_orbit_eV": 2.56, "sizes_of_the_largest_moments_within_atomic_spheres_μB": {"Cu": 0.8, "Au": 0.58}}, "structure": {"cell": {"a": 5.114, "b": 5.665, "c": 5.63, "alpha": 116.84, "beta": 89.62, "gamma": 108.71}, "sites": [["Ag", "2i", 0.3011, 0.4908, 0.7092], ["Cu", "1a", 0, 0, 0], ["Au", "1f", 0.5, 0, 0.5], ["F", "2i", 0.1156, 0.8016, 0.5841], ["F", "2i", 0.2548, 0.3573, 0.0796], ["F", "2i", 0.2859, 0.9154, 0.1352]], "relaxed_in": "r²SCAN", "starting_structure": "a calculated one from the Alexandria database"}, "ground_state": {"method": "r²SCAN", "program": "dft", "energy_above_hull_meV_per_atom": 68, "band_gap_eV": 0.85, "band_gap_with_spin_orbit_eV": 0.85, "magnetic_order": "antiferromagnetic"}, "notes_on_the_results": {"notes": ["Spin–orbit coupling doesn't change the gap in r²SCAN on this structure, and so is taken not to change HSE06's."]}, "run_times": {"this_property": ["HSE06 single point with band energies (20 atoms, 32 k-points, bands at 5 k-points, spin-polarised): 70 s on 16 vCPUs (AMD EPYC)."]}}